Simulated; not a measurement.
{"formula": "CsRb2LaCl6", "space_group": "R3", "property": "refractive index and optical absorption", "method": {"name": "r²SCAN+rVV10 by independent particles, moved to HSE06's gap, without excitons, local fields, phonons or spin–orbit coupling", "program": "dft", "known_error": "In our tests on 54 crystals with direct gaps over 1.2 eV, it missed the refractive index measured below the gap by 3% on average, while Abbe numbers were about a quarter too high, and absorption near the edge was often only half the measured."}, "notes": ["r²SCAN+rVV10 misplaces the f levels of La, so the transitions from or to them are unreliable.", "The onsets rest on HSE06's gap, which is too narrow in such halides, and leave out excitons, which lower a real edge and so take back part of that error. In our tests on five, that gap lay from 1.5 eV under the measured edge of absorption to 0.3 above it.", "Coordinates of k are in the reciprocal axes of the conventional cell.", "The remaining notes are on the crystal's structure and ground state.", "The gap of a halide in r²SCAN+rVV10 is typically 25 to 35% too narrow, by our tests."], "caution": "Some of these results are doubtful; see the notes after them.", "values": {"refractive_index_at_long_wavelengths": 1.56, "electronic_permittivity": 2.43, "refractive_index_at_589_nm": 1.58, "refractive_index_at_589_nm_by_polarisation": {"across c": 1.58, "along c": 1.57}, "birefringence_at_long_wavelengths": 0.007, "birefringence_at_589_nm": 0.007, "abbe_number": 47, "onset_of_direct_absorption_at_1_per_μm_eV": 6.66, "onset_above_band_gap_eV": 0.13, "onset_of_direct_absorption_at_10_per_μm_eV": 6.71, "direct_absorption_at_589_nm_per_μm": 0, "efficiency_of_an_ideal_solar_cell_0.5_μm_thick_by_direct_absorption_percent": 0.0}, "structure": {"cell": {"a": 8.137, "c": 20.221}, "sites": [["Cs", "3a", 0, 0, 0], ["Rb", "3a", 0, 0, 0.2143], ["Rb", "3a", 0, 0, 0.7287], ["La", "3a", 0, 0, 0.514], ["Cl", "9b", -0.0076, 0.7325, 0.6028], ["Cl", "9b", 0.057, 0.3498, 0.1122]], "relaxed_in": "r²SCAN+rVV10", "starting_structure": "a calculated one from the Alexandria database"}, "ground_state": {"method": "r²SCAN+rVV10", "program": "dft", "energy_above_hull_meV_per_atom": 77, "magnetic_order": "none"}, "notes_on_the_results": {"notes": ["Every transition is moved up by 1.29 eV, which makes the least direct gap 6.63 eV, as in HSE06. The band gap in HSE06 is 6.54 eV, and without phonons nothing is absorbed between the two.", "The transition across r²SCAN+rVV10's least direct gap, at a point near k = (0.6, −0.47, 0.27), is forbidden or nearly so: its Kane energy 2|p|²/m is under 0.01 eV. The first transition at that point whose mean Kane energy is 1 eV or more lies 1.19 eV higher. But absorption is strong just above that gap, so the transition across the least direct gap doesn't describe the edge.", "The polarisations' onsets lie close together: their spread, from where one reaches 1 per μm to where all do, is 0.01 eV.", "Up to 14 eV, the mean ε₂, smoothed by 0.1 eV, has peaks of 0.93 at 6.8 eV, 4.6 at 7.9 eV and 2.9 at 10.0 eV.", "Spin–orbit coupling, which is left out, narrows the band gap by 0.09 eV, and may move the onsets by as much."]}, "run_times": {"this_property": ["HSE06 single point with band energies (10 atoms, 16 k-points, bands at 5 k-points): 24 s on 16 vCPUs (Intel Xeon).", "r²SCAN+rVV10 single point with independent-particle optics (10 atoms, 50 k-points, 117 bands, k·p interpolation between the k-points): 47 s on 4 vCPUs (Intel Xeon).", "r²SCAN+rVV10 single point with independent-particle optics (10 atoms, 50 k-points, 1 k-point for the optics, 47 empty bands): 44 s on 4 vCPUs (Intel Xeon).", "Together these used 12 vCPU-minutes."]}}